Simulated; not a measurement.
{"formula": "GdYSe2F2", "space_group": "P4mm", "property": "Mössbauer parameters", "of": {"nucleus": "155Gd"}, "method": {"name": "r²SCAN", "program": "dft", "known_error": "In our tests its isomer shifts missed 17 measured ones by 0.02 mm/s on average, of a range of 0.7."}, "notes": ["The parameters are for atoms at rest. Velocities are for the γ ray of 86.5 keV. The coupling is eQVzz, for the ground level's tabulated quadrupole moment Q of +1270 mb (Stone, IAEA, INDC(NDS)-0833, 2021).", "The isomer shift is against a source in SmPd₃, from the density at the nucleus by a straight line that is fitted to the measured shifts of 17 sites. Thirteen of those sites are in closely related silicides, and none is in an oxide. In our tests on three metals, Vzz was 0.4 to 1.6 times the measured one.", "Spin–orbit coupling is left out, which can move the gradients at and beside Gd. In our tests it moved some heavy elements' by next to nothing, and Bi's in Bi₂Se₃ by over half.", "The gradients are those of the magnetic state, whose order, uneven filling of the orbitals or slight distortion can give a site a gradient or an asymmetry that the structure's symmetry forbids.", "The remaining notes are on the crystal's structure and ground state.", "The gap in r²SCAN is typically 20 to 30% too narrow, by our tests.", "r²SCAN can choose the wrong magnetic order, or give one to a crystal that really has none."], "structure": {"cell": {"a": 3.903, "c": 7.093}, "sites": [["Gd", "1a", 0, 0, 0], ["Y", "1b", 0.5, 0.5, 0.4316], ["Se", "1a", 0, 0, 0.5698], ["Se", "1b", 0.5, 0.5, 0.8606], ["F", "2c", 0.5, 0, 0.2189]], "relaxed_in": "r²SCAN", "starting_structure": "a calculated one from the Open Quantum Materials Database"}, "values": {"sites": {"Gd": {"isomer_shift_mm_per_s": 0.62, "quadrupole_coupling_mm_per_s": 2.78, "Vzz_1e21_V_per_m2": 6.31, "asymmetry": 0.0, "Vzz_axis": "along c"}}}, "ground_state": {"method": "r²SCAN", "program": "dft", "energy_above_hull_meV_per_atom": 20, "magnetic_order": "antiferromagnetic"}, "notes_on_the_results": {"notes": ["No hyperfine field is given, since in our tests at Eu and Gd its contact part was 3 to 8 times the whole measured field."]}, "run_times": {"this_property": ["r²SCAN single point with electric field gradients (12 atoms, 250 k-points, spin-polarised): 41 s on 16 vCPUs (Intel Xeon)."]}}